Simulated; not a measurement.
{"formula": "Mn6Co5Ge", "space_group": "Cmmm", "property": "plasma frequency and Fermi velocity", "method": {"name": "r²SCAN", "program": "The DFT code and BoltzTraP2 26.3.1", "known_error": "In our tests on 28 metals, its plasma frequencies missed the measured ones by 13% in the median and were mostly too high, most of all in the magnets Fe and FeSn, at 1.7 and 2.6 times the measured."}, "notes": ["BoltzTraP2 interpolated the bands from 1632 irreducible k-points. The sums over the Fermi surface are at 300 K, without spin–orbit coupling. The plasma frequency is Drude's, unscreened. All electrons are taken to have one mean free path λ, which isn't calculated. Correlations that make electrons heavier are left out.", "These are the figures of the magnetic order that is given, and can change much with that order.", "The remaining notes are on the crystal's structure and ground state.", "r²SCAN puts the magnetic metals Cr, Fe and Co too low in energy beside many of their compounds, so one that has been made can seem unstable, most of all where that element is among its competing phases.", "r²SCAN can give a metal moments that are too large, or that the real one lacks, and can choose the wrong order.", "r²SCAN's large moments on Mn made several metals' volumes over 5% too large in our tests."], "structure": {"cell": {"a": 4.089, "b": 12.277, "c": 5.793}, "sites": [["Mn", "4k", 0, 0, 0.2383], ["Mn", "8n", 0, 0.3287, 0.245], ["Co", "2b", 0.5, 0, 0], ["Co", "4i", 0, 0.1653, 0], ["Co", "4j", 0, 0.1653, 0.5], ["Ge", "2c", 0.5, 0, 0.5]], "relaxed_in": "r²SCAN", "starting_structure": "a calculated one from the Alexandria database"}, "values": {"plasma_frequency_eV": 3.12, "rms_fermi_velocity_1e5_m_per_s": 2.87, "resistivity_times_mean_free_path_1e-16_ohm_m2": 17.5, "lowest_plasma_frequency_eV": 3.03, "highest_plasma_frequency_eV": 3.18, "resistivity_times_mean_free_path_along_best_axis_1e-16_ohm_m2": 16.1, "resistivity_times_mean_free_path_along_worst_axis_1e-16_ohm_m2": 20.6, "spin_polarisation_of_current_percent": 75}, "ground_state": {"method": "r²SCAN", "program": "dft", "energy_above_hull_meV_per_atom": 43, "magnetic_order": "ferromagnetic"}, "notes_on_the_results": {"notes": ["The plasma frequency is 3.18 eV along c, 3.15 along a and 3.03 along b, with a root mean square of 3.12.", "The resistivity times λ is 16.1 × 10⁻¹⁶ Ω m² along a, 16.5 along c and 20.6 along b, with a harmonic mean of 17.5.", "The mean plasma frequency is 2.92 eV for the majority spin and 1.10 eV for the minority spin, which add in squares. In these sums the two spins have 0.31 and 0.24 states per eV and atom, with root-mean-square velocities of 3.59 and 1.53 × 10⁵ m/s. With one relaxation time, the current's spin polarisation is 75%, in favour of the majority spin."]}, "run_times": {"this_property": ["r²SCAN single point with band energies, 12 runs (12 atoms, 576 k-points, spin-polarised): from 36 s (bands at 99 k-points) to 59 s (bands at 303 k-points) on 16 vCPUs (AMD EPYC), summing to 9.2 min.", "BoltzTraP2, band interpolation and Boltzmann transport, 4 runs (12 atoms, 14 bands): from 6 s (99 irreducible k-points) to 18 s (1,632 irreducible k-points) on 4 vCPUs (Intel Xeon), summing to 39 s.", "Together these used 2.5 vCPU-hours."]}}